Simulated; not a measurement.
{"formula": "SrRh2As2", "space_group": "P4/nmm", "property": "magnetic ground state among collinear orders", "method": {"name": "r²SCAN", "program": "dft", "known_error": "On metals with no moment on V to Ni or in an f shell in our tests, it told rightly whether a magnet has a net moment or is an antiferromagnet in 4 of 7, gave moments to 7 of 18 that have no magnetic order, and made weak magnets' moments several times too large. Its competing phases and elements may have used any of our builds. Put on one zero, their energies agreed within 0.13 meV per atom in nine of ten, but about one magnetic run in fifty ended in another state."}, "notes": ["The moments are spins alone, and a site's is that within a sphere whose radius is about 0.4 of its atom's shortest bond.", "A label such as Rh1 counts that element's sites, in the structure's order.", "The polarisation is averaged over about 0.1 eV."], "caution": "Some of these results are doubtful; see the notes after them.", "structure": {"origin_choice": 2, "cell": {"a": 4.351, "c": 9.926}, "sites": [["Sr", "2c", 0.25, 0.25, 0.2566], ["Rh", "2a", 0.75, 0.25, 0], ["Rh", "2c", 0.25, 0.25, 0.6173], ["As", "2b", 0.75, 0.25, 0.5], ["As", "2c", 0.25, 0.25, 0.8703]], "relaxed_in": "r²SCAN", "starting_structure": "a calculated one from the Open Quantum Materials Database"}, "values": {"magnetic_order": "ferromagnetic", "kind_of_order_is_decided_in_this_method": false, "net_moment_μB_per_formula_unit": 0.32, "magnetisation_T": 0.04, "site_moments_μB": {"Rh1": 0.3}, "spin_polarisation_at_fermi_level_percent": 15, "list_of_orders": [{"order": "parallel spins", "energy_meV_per_magnetic_atom": 0}, {"order": "spins opposed in all of the Rh1–Rh1 pairs at 9.93 Å", "energy_meV_per_magnetic_atom": 0.2}, {"order": "no moments", "energy_meV_per_magnetic_atom": 14.6}]}, "ground_state": {"method": "r²SCAN", "program": "dft", "energy_above_hull_meV_per_atom": 48}, "notes_on_the_results": {"notes": ["By their coarse meshes of k-points, the list's energies can be several meV off.", "The crystal lies 48 meV per atom above another structure of this formula, one from our own calculations in space group P2_1/c.", "Another structure of this formula, one from the Materials Project in space group I4/mmm, lies 41 meV per atom below the crystal.", "The magnetic order is undecided, since the lowest states are too close to rank with confidence. One of them has opposed spins and no net moment, and the values are for another. DFT often gives a metal weak moments that the real one lacks, so this one's may not be real.", "This is the lowest state found from ten collinear starts. The list's distances and energies, per magnetic atom, are from rougher runs with fewer k-points, on the structure relaxed from parallel spins. With the full k-points, and relaxed only where that promised a gain, the best other state lies 0.8 meV per magnetic atom higher. The atoms that count as magnetic here are half of the Rh."]}}